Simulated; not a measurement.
{"formula": "VIr3", "space_group": "Pm-3m", "property": "lattice thermal conductivity", "of": {"temperature_K": 600}, "method": {"name": "the phonons' Boltzmann equation with three-phonon, four-phonon and isotope scattering but none by electrons, and wave-like tunnelling between branches, on forces from r²SCAN", "program": "The DFT code, phono3py 4.13 and FourPhonon 1.3, with our own scripts for the force constants", "known_error": "In our test on six metals, against the lattice's part in published calculations that have the electrons' scattering, three came within 15% and three were about 2 to 4 times too high, and four carbides and nitrides that we checked for their high values were 4 to 9 times too high."}, "notes": ["The conductivity is a mean over directions, for the perfect lattice as it is at 0 K, whether or not that survives to this temperature.", "The force constants were fitted to the forces in 72 randomly displaced supercells, without the long-range forces of Born charges, which need a gap.", "In r²SCAN the crystal has no gap, or one of under 0.1 eV. Heat that electrons carry, which is most of a good metal's, is left out, and so is their scattering of phonons. In our test, InAs, InSb and black phosphorus, whose calculated gaps are under 0.1 eV, came within 13% of their measured conductivities. Cu, TiC and θ-TaN came within 15% of the lattice's part in published calculations that have that scattering, but W was 4 times as high. Al was about 2 to 3.5 times as high as published even without it. TiN, HfN, TaC and NbC, which were checked for their high values, were 4 to 9 times as high as published lattice parts.", "The strongest bonds set the cubic forces' share, which says little of a loosely held atom.", "The carriers' medians are weighted by the heat that each mode carries, and that of the free path needn't be the product of the other two. These medians follow whichever modes still carry the heat, so more scattering can raise them.", "Branches are counted from the lowest at each wavevector.", "The phonons' mesh has 3,375 wavevectors, and a listed mode's share of the heat is that of all its equivalent wavevectors together. The modes nearest Γ also stand for the longer waves that the mesh misses, so their shares, and those of the lowest frequencies, depend on the mesh. The four-phonon rates are sampled at random, so the lifetime and share of a mode that is scattered mostly that way can be far off.", "Tunnelling between branches is in the conductivity, and is left out of the shares of the heat and of the medians. Tunnelling isn't calculated again for any figure in grains, with one isotope or without four-phonon scattering.", "The grains' walls are taken to scatter every phonon.", "The heat capacity and the diffusivity too are the vibrations' alone.", "The supercells' electrons are smeared by 0.2 eV, which weakens any anomaly that comes from the Fermi surface.", "Wavevectors q are in the reciprocal axes of the conventional cell.", "The values leave out spin–orbit coupling.", "The remaining notes are on the crystal's structure and ground state.", "A real form can lie above another if it is made at high pressure or temperature. DFT can also misrank two forms, as r²SCAN puts rutile above anatase, and hcp Co above bcc."], "caution": "The crystal's structure or ground state is in some doubt; see the notes after the results.", "structure": {"cell": {"a": 3.81}, "sites": [["V", "1a", 0, 0, 0], ["Ir", "3c", 0, 0.5, 0.5]], "relaxed_in": "r²SCAN", "starting_structure": "a measured one from the Crystallography Open Database"}, "values": {"conductivity_W_per_m_K": 5.7, "isotopically_pure_conductivity_W_per_m_K": 5.7, "conductivity_in_100_nm_grains_W_per_m_K": 4.9, "lattice_thermal_diffusivity_mm2_per_s": 1.9, "isochoric_heat_capacity_MJ_per_m3_K": 2.96, "heat_carriers": {"median_free_path_nm": 5.9, "median_speed_km_per_s": 2.2, "median_lifetime_ps": 3.4, "percent_of_heat_capacity_that_carries_half_the_heat": 10}, "frequency_below_which_heat_is_carried_cm-1": {"50%": 118, "90%": 199}, "percent_of_heat_by_frequency_cm-1": {"0 to 25": 5, "25 to 50": 13, "50 to 75": 6, "75 to 100": 16, "100 to 125": 14, "125 to 150": 12, "150 to 175": 16, "175 to 200": 8, "200 to 225": 6, "over 225": 4}, "percent_of_heat_by_branch": {"1": 15, "2": 16, "3": 22, "4": 6, "5": 5, "6": 8, "7 to 12": 28}, "modes_that_carry_the_most_heat": [{"branch": 3, "at": "q = (1/15, 0, 0)", "equivalent_wavevectors": 6, "frequency_cm-1": 31, "speed_km_per_s": 5.2, "lifetime_ps": 46, "percent_of_heat": 5.8}, {"branch": 1, "at": "q = (1/15, 1/15, 0)", "equivalent_wavevectors": 12, "frequency_cm-1": 24, "speed_km_per_s": 2.8, "lifetime_ps": 41, "percent_of_heat": 2.4}, {"branch": 3, "at": "q = (1/15, 1/15, 0)", "equivalent_wavevectors": 12, "frequency_cm-1": 48, "speed_km_per_s": 5.4, "lifetime_ps": 7.7, "percent_of_heat": 1.8}, {"branch": 3, "at": "q = (1/5, 2/15, 1/15)", "equivalent_wavevectors": 48, "frequency_cm-1": 111, "speed_km_per_s": 3.6, "lifetime_ps": 4.1, "percent_of_heat": 1.2}, {"branch": 1, "at": "q = (1/15, 0, 0)", "equivalent_wavevectors": 6, "frequency_cm-1": 22, "speed_km_per_s": 3.7, "lifetime_ps": 19, "percent_of_heat": 1.1}, {"branch": 2, "at": "q = (1/15, 0, 0)", "equivalent_wavevectors": 6, "frequency_cm-1": 22, "speed_km_per_s": 3.7, "lifetime_ps": 19, "percent_of_heat": 1.1}, {"branch": 3, "at": "q = (2/15, 1/15, 0)", "equivalent_wavevectors": 24, "frequency_cm-1": 71, "speed_km_per_s": 4.8, "lifetime_ps": 3.6, "percent_of_heat": 1.1}, {"branch": 1, "at": "q = (2/15, 1/15, 0)", "equivalent_wavevectors": 24, "frequency_cm-1": 40, "speed_km_per_s": 3.2, "lifetime_ps": 8.8, "percent_of_heat": 1.1}], "heat_capacity_weighted_anharmonic_linewidth_percent_of_frequency": 2.1, "cubic_forces_at_classical_thermal_displacements_percent_of_harmonic": 20, "four_phonon_percent_of_heat_carrying_phonons_scattering": 22, "tunnelling_percent_of_conductivity": 4}, "ground_state": {"method": "r²SCAN", "program": "dft", "energy_above_hull_meV_per_atom": 19, "magnetic_order": "none"}, "notes_on_the_results": {"notes": ["The conductivity would be 39% higher without four-phonon scattering, and 5% lower in the relaxation-time approximation.", "Our own correction for the longest sound waves, which phono3py's mesh samples poorly, gives 5% of the conductivity.", "A separate calculation of its harmonic spectrum, by frozen waves, found no imaginary mode at its own wavevectors.", "The remaining notes are on the crystal's structure and ground state.", "The crystal lies 19 meV per atom above another structure of this formula, one from the Materials Project in space group P6_3/mmc."]}, "run_times": {"this_property": ["Drawing of randomly displaced supercells: 1 s on 4 vCPUs (AMD EPYC).", "r²SCAN single point, 68 runs: from 10 s (20 atoms, 60 k-points) to 45 s (32 atoms, 96 k-points) on 16 vCPUs (AMD EPYC), summing to 22 min.", "r²SCAN single point, 8 runs (16 atoms): from 17 s (4×4×4 k-mesh) to 33 s (84 k-points) on 4 vCPUs (AMD EPYC), summing to 3.1 min.", "phono3py and FourPhonon, phonon Boltzmann transport with three-phonon scattering and randomly sampled four-phonon processes, after a fit of force constants to given forces (4 atoms, 3,375 three-phonon q-points): 81 s on 16 vCPUs (Intel Xeon).", "Together these used 6.6 vCPU-hours."]}}